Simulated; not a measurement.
{"formula": "Y4Al4O11", "space_group": "P1", "property": "Pockels effect", "method": {"name": "r²SCAN perturbation theory for χ⁽²⁾, the Raman tensors, the Born charges and the vibrations at Γ, in a clamped cell at 0 K and at low optical frequency", "program": "The DFT code, with our own scripts for combining those by Veithen, Gonze and Ghosez's formula", "known_error": "In our tests on ten bulk crystals with gaps over 1.5 eV in r²SCAN, a main entry was typically 16% from the measured one and 0.6 to 1.3 times it, but three or four times off against films of AlN and GaN, and other entries were rougher."}, "notes": ["r is in Voigt's notation, with x, y and z along a, b and c. Symmetry gives the entries that aren't listed, and all change sign in the inverted crystal.", "Each largest value is over all polarisations of the light and directions of the field. The field's sense, which isn't given, is the one that makes r positive, and its parts' signs follow that.", "A field E changes the refractive index n by −n³rE/2.", "The electrons' and the ions' parts are given for the six largest entries only.", "The remaining notes are on the crystal's structure and ground state.", "The gap in r²SCAN is typically 20 to 30% too narrow, by our tests."], "values": {"largest_r_pm_per_V": 2.36, "largest_n3r_pm_per_V": 21.9, "largest_n3r_over_the_permittivity_along_the_field_pm_per_V": 1.24, "of_the_largest_r": {"light_polarised": "at θ = 13° from z and φ = 166° from x", "field": "at θ = 26° from z and φ = 125° from x", "electrons_part_pm_per_V": 0.55, "ions_part_pm_per_V": 1.8, "clamped_permittivity_along_the_field": 17.8, "vibrations_that_give_most": [{"frequency_cm-1": 223, "part_pm_per_V": 1.28, "kinetic_energy": "49% on Y and 41% on O"}, {"frequency_cm-1": 180, "part_pm_per_V": 0.48, "kinetic_energy": "91% on Y"}]}, "r_pm_per_V": {"r33": 2.06, "r23": -1.48, "r11": 1.08, "r61": -0.93, "r13": -0.91, "r51": 0.71, "r32": 0.68, "r63": -0.64, "r52": -0.62, "r42": -0.47, "r53": -0.42, "r41": -0.41, "r31": -0.33, "r22": -0.27, "r43": 0.24, "r12": -0.2, "r21": 0.2, "r62": 0.07}, "electrons_parts_pm_per_V": {"r33": 0.53, "r23": -0.76, "r11": 0.33, "r61": -0.61, "r13": -0.04, "r51": -0.06}, "ions_parts_pm_per_V": {"r33": 1.52, "r23": -0.72, "r11": 0.75, "r61": -0.32, "r13": -0.87, "r51": 0.77}, "refractive_indices_for_light_polarised": {"at θ = 22° from z and φ = −171° from x": 2.096, "at θ = 80° from z and φ = −56° from x": 2.152, "at θ = 70° from z and φ = 37° from x": 2.213}}, "structure": {"cell": {"a": 5.183, "b": 5.309, "c": 7.375, "alpha": 89.96, "beta": 89.92, "gamma": 89.84}, "sites": [["Y", "1a", 0, 0, 0], ["Y", "1a", 0.0222, 0.1017, 0.5], ["Y", "1a", 0.4956, 0.6001, 0.5039], ["Y", "1a", 0.5221, 0.4998, 0.0019], ["Al", "1a", 0.0102, 0.5513, 0.2509], ["Al", "1a", 0.0111, 0.5493, 0.7503], ["Al", "1a", 0.5112, 0.0492, 0.751], ["Al", "1a", 0.5113, 0.0505, 0.2516], ["O", "1a", 0.0941, 0.5709, 0.0002], ["O", "1a", 0.2194, 0.8424, 0.294], ["O", "1a", 0.2186, 0.8432, 0.707], ["O", "1a", 0.3032, 0.3432, 0.2966], ["O", "1a", 0.4267, 0.0738, 0], ["O", "1a", 0.5908, 0.0321, 0.5018], ["O", "1a", 0.7177, 0.7579, 0.7944], ["O", "1a", 0.7194, 0.7603, 0.2058], ["O", "1a", 0.8018, 0.2588, 0.7934], ["O", "1a", 0.8037, 0.2583, 0.2066], ["O", "1a", 0.9266, 0.531, 0.5004]], "relaxed_in": "r²SCAN", "starting_structure": "a calculated one from the Open Quantum Materials Database"}, "ground_state": {"method": "r²SCAN", "program": "dft", "energy_above_hull_meV_per_atom": 82, "magnetic_order": "none"}, "notes_on_the_results": {"notes": ["The electrons' response keeps r²SCAN's own gap, which is about 2.3 eV on its k-mesh, though a mesh can miss the band edges. The cell is clamped, as above its acoustic resonances, so the part that a piezoelectric strain adds is left out.", "The product n³r is largest for about the same light and field as r.", "The ratio of n³r to the clamped permittivity along the field is largest for about the same light and field as r."]}, "run_times": {"this_property": ["r²SCAN DFPT Raman tensors and χ⁽²⁾ with their ground state (19 atoms, 75 k-points, further k-points of its own for the field's response): 3.3 min on 16 vCPUs (AMD EPYC).", "r²SCAN DFPT Γ-point phonons, permittivity and Born charges with their ground state (19 atoms, 72 k-points, further k-points of its own for the field's response): 58 s on 16 vCPUs (AMD EPYC).", "Together these used 69 vCPU-minutes."]}}